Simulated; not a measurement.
{"formula": "ZrRuRhPt", "space_group": "Pmmm", "property": "Mössbauer parameters", "of": {"nucleus": "99Ru"}, "method": {"name": "r²SCAN", "program": "dft", "known_error": "In our tests its isomer shifts missed 11 measured ones by 0.06 mm/s on average, of a range of 1.9."}, "notes": ["The parameters are for atoms at rest. Velocities are for the γ ray of 89.4 keV. The coupling is eQVzz, for the excited level's tabulated quadrupole moment Q of +231 mb (Stone, IAEA, INDC(NDS)-0833, 2021).", "The isomer shift is against Ru metal, from the density at the nucleus by a straight line that is fitted to the measured shifts of 11 sites. Four of those are complex ions, which we calculated in salts of our own choice. We haven't compared this nucleus's calculated couplings with measured ones.", "Spin–orbit coupling is left out, which can move the gradients at and beside Pt. In our tests it moved some heavy elements' by next to nothing, and Bi's in Bi₂Se₃ by over half."], "structure": {"cell": {"a": 3.9, "b": 3.954, "c": 4.016}, "sites": [["Zr", "1a", 0, 0, 0], ["Ru", "1f", 0.5, 0.5, 0], ["Rh", "1d", 0.5, 0, 0.5], ["Pt", "1g", 0, 0.5, 0.5]], "relaxed_in": "r²SCAN", "starting_structure": "a calculated one from the Alexandria database"}, "values": {"sites": {"Ru": {"isomer_shift_mm_per_s": -0.2, "quadrupole_coupling_mm_per_s": -0.2, "Vzz_1e21_V_per_m2": -2.53, "asymmetry": 0.78, "Vzz_axis": "along c"}}}, "ground_state": {"method": "r²SCAN", "program": "dft", "energy_above_hull_meV_per_atom": 58, "magnetic_order": "none"}, "notes_on_the_results": {"notes": ["By Löwdin's projections, Ru's d orbitals hold 7.37 electrons, and dxy + dx²−y² − (dxz + dyz)/2 − dz² is +0.16, with z along the axis of Vzz. These counts move charge from anions to cations, so they compare only between sites with like neighbours, and to about 0.03 electron. A positive imbalance makes Vzz more positive, but uneven p orbitals, which aren't counted, often outweigh it."]}, "run_times": {"this_property": ["r²SCAN single point with electric field gradients, 2 runs (4 atoms): 12 s (6,300 k-points) and 22 s (16,000 k-points) on 16 vCPUs (AMD EPYC).", "r²SCAN single point (4 atoms, 3,432 k-points): 61 s on 4 vCPUs (Intel Xeon).", "Together these used 13 vCPU-minutes."]}}